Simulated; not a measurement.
{"material": "amorphous AlN on 3C-SiC", "family": "amorphous insulators on silicon, germanium and other cubic channels", "design": {"channel": "3C-SiC", "host": "Al", "guest": null, "share": 0.4, "nitrogen": 1}, "what": "one periodic stack of partly crystallised AlN and 3C-SiC(001), with two interfaces", "formula": "Al62C60N74O2Si70", "method": "A stack is periodic, with two abrupt interfaces on 3C-SiC(001), and has no native oxide, interlayer, hydrogen or fixed charge. Both of the channel's faces end in Si. The insulator has just enough extra anions to take the electrons of the faces' cut bonds. The insulator was melted and quenched between the faces by the learned potential PET-MAD, with every mass set to 25 u, under restraints that keep the channel whole, its back bonds free of anions, the anions apart and the film unpolarised. Then r²SCAN relaxed it for up to about eight steps at one k-point, with the channel's inner planes held, and lined up the two sides by the potentials at their atoms. The insulator's edges are medians over 6 cells of the glass alone, which PET-MAD quenched and r²SCAN relaxed. They are from PBE0 with 1/ε∞ of exact exchange, in one snapshot of PET-MAD's zero-point and 300 K vibrations. The channel's edges are HSE06's at r²SCAN's lattice, with the valence edge raised as spin–orbit coupling raises r²SCAN's. The code is our DFT code, but for the channel's lattice and spin–orbit shift and the glass's ε∞, which are VASP's.", "check_against_measurements": {"summary": "This method failed its check, against internal photoemission from one group on 12 channels and photoemission from seven groups on silicon. Between channels, a change in the insulator's conduction edge over the channel's valence edge was 0.68 eV off (root mean square), where 0.5 was allowed and predicting no change gives 0.70. A change of insulator was 0.69 eV off for electrons, against 0.64, and 0.87 for holes, against 0.92. Without silica, both were about twice as far off as predicting no change. Against internal photoemission, the conduction edges of insulators other than silica lay 0.5 eV too low on silicon, on average, and 0.5 eV too high on germanium. Barriers for holes were 0.7 eV too high on average, and Al₂O₃'s and HfO₂'s on silicon 0.9 to 2.3 eV too high. Nine of the alloy channels weren't compared, SiGe among them. The channel's gap, which the barrier for electrons subtracts, is unchecked, as are the density, the permittivity and the bonds.", "properties": {}}, "caveats": ["The potential feels no long-range field, and it sets where the ions near the interface end up, and so the interface's dipole. Melting eight pairs again in r²SCAN moved their mean barriers by up to 0.7 eV, and the standard errors leave that out.", "A stack has a gap if r²SCAN gives it over 0.3 eV at its one k-point. The others are averaged in, and the mean is unsound if they are the majority.", "By our own rule, a cell is partly crystallised if its cations' strongest Bragg peak is over half a perfect crystal's. Glassy ones have 0.15 to 0.4 of it, and some lie between.", "The hybrid's gaps of these glasses can miss those of real films by about 2 eV either way. Silica's is 9.9 eV against a measured 8.9 (Afanas'ev and Stesmans, 2000)."], "this_stack": {"electron_barrier_ev": 2.587, "hole_barrier_ev": -1.17, "r2scan_gap_at_one_k_point_ev": 0.174}, "mean_of_all_stacks": {"electron_barrier_ev": 1.843, "hole_barrier_ev": -0.426, "percent_with_a_gap": 70.0}, "partly_crystallised": true, "strongest_bragg_peak_of_the_cations": 0.963, "mean_atom_of_the_channel_faces": {"bonds_to_insulator_anions": 2.0, "bonds_to_insulator_cations": 0.0, "bonds_along_the_face": 0.0, "share_with_under_four_bonds": 0.0}, "largest_force_left_ev_angstrom": 0.043, "quench_ps": 13.8, "structure_from_learned_potential": {"lattice_angstrom": [[8.708, 4.354, 0.0], [-4.354, 8.708, 0.0], [0.0, 0.0, 30.716]], "sites_fractional": [["Si", 0.0021, 0.0005, 0.4234], ["Si", 0.3042, 0.1024, 0.4239], ["Si", 0.2051, 0.4015, 0.4242], ["Si", 0.4949, 0.4992, 0.4228], ["Si", 0.4008, 0.8008, 0.4227], ["Si", 0.6994, 0.9015, 0.4238], ["Si", 0.5951, 0.1978, 0.4232], ["Si", 0.9036, 0.3002, 0.4231], ["Si", 0.8017, 0.6014, 0.423], ["Si", 0.1016, 0.7002, 0.4233], ["C", 0.2505, 0.2509, 0.3897], ["C", 0.3492, 0.9503, 0.389], ["C", 0.4512, 0.6511, 0.3886], ["C", 0.5502, 0.3501, 0.3894], ["C", 0.6523, 0.0501, 0.389], ["C", 0.7503, 0.7507, 0.3896], ["C", 0.8502, 0.45, 0.3896], ["C", 0.9511, 0.1503, 0.3894], ["C", 0.0508, 0.8502, 0.3894], ["C", 0.1492, 0.55, 0.3893], ["Si", 0.1017, 0.2007, 0.3537], ["Si", 0.2008, 0.9001, 0.3534], ["Si", 0.3, 0.6002, 0.3535], ["Si", 0.3999, 0.3, 0.3536], ["Si", 0.5001, 0.9999, 0.3536], ["Si", 0.6002, 0.7004, 0.3533], ["Si", 0.6993, 0.3997, 0.3536], ["Si", 0.8005, 0.0999, 0.3534], ["Si", 0.9006, 0.8002, 0.3535], ["Si", 0.0008, 0.5004, 0.3535], ["C", 0.15, 0.05, 0.3189], ["C", 0.45, 0.15, 0.3189], ["C", 0.35, 0.45, 0.3189], ["C", 0.65, 0.55, 0.3189], ["C", 0.55, 0.85, 0.3189], ["C", 0.85, 0.95, 0.3189], ["C", 0.75, 0.25, 0.3189], ["C", 0.05, 0.35, 0.3189], ["C", 0.95, 0.65, 0.3189], ["C", 0.25, 0.75, 0.3189], ["Si", 0.0, 0.0, 0.2835], ["Si", 0.3, 0.1, 0.2835], ["Si", 0.2, 0.4, 0.2835], ["Si", 0.5, 0.5, 0.2835], ["Si", 0.4, 0.8, 0.2835], ["Si", 0.7, 0.9, 0.2835], ["Si", 0.6, 0.2, 0.2835], ["Si", 0.9, 0.3, 0.2835], ["Si", 0.8, 0.6, 0.2835], ["Si", 0.1, 0.7, 0.2835], ["C", 0.25, 0.25, 0.2481], ["C", 0.35, 0.95, 0.2481], ["C", 0.45, 0.65, 0.2481], ["C", 0.55, 0.35, 0.2481], ["C", 0.65, 0.05, 0.2481], ["C", 0.75, 0.75, 0.2481], ["C", 0.85, 0.45, 0.2481], ["C", 0.95, 0.15, 0.2481], ["C", 0.05, 0.85, 0.2481], ["C", 0.15, 0.55, 0.2481], ["Si", 0.1, 0.2, 0.2126], ["Si", 0.2, 0.9, 0.2126], ["Si", 0.3, 0.6, 0.2126], ["Si", 0.4, 0.3, 0.2126], ["Si", 0.5, 1.0, 0.2126], ["Si", 0.6, 0.7, 0.2126], ["Si", 0.7, 0.4, 0.2126], ["Si", 0.8, 0.1, 0.2126], ["Si", 0.9, 0.8, 0.2126], ["Si", 1.0, 0.5, 0.2126], ["C", 0.15, 0.05, 0.1772], ["C", 0.45, 0.15, 0.1772], ["C", 0.35, 0.45, 0.1772], ["C", 0.65, 0.55, 0.1772], ["C", 0.55, 0.85, 0.1772], ["C", 0.85, 0.95, 0.1772], ["C", 0.75, 0.25, 0.1772], ["C", 0.05, 0.35, 0.1772], ["C", 0.95, 0.65, 0.1772], ["C", 0.25, 0.75, 0.1772], ["Si", 0.0, 0.0, 0.1418], ["Si", 0.3, 0.1, 0.1418], ["Si", 0.2, 0.4, 0.1418], ["Si", 0.5, 0.5, 0.1418], ["Si", 0.4, 0.8, 0.1418], ["Si", 0.7, 0.9, 0.1418], ["Si", 0.6, 0.2, 0.1418], ["Si", 0.9, 0.3, 0.1418], ["Si", 0.8, 0.6, 0.1418], ["Si", 0.1, 0.7, 0.1418], ["C", 0.25, 0.25, 0.1063], ["C", 0.35, 0.95, 0.1063], ["C", 0.45, 0.65, 0.1063], ["C", 0.55, 0.35, 0.1063], ["C", 0.65, 0.05, 0.1063], ["C", 0.75, 0.75, 0.1063], ["C", 0.85, 0.45, 0.1063], ["C", 0.95, 0.15, 0.1063], ["C", 0.05, 0.85, 0.1063], ["C", 0.15, 0.55, 0.1063], ["Si", 0.1002, 0.1988, 0.0704], ["Si", 0.2001, 0.8995, 0.0703], ["Si", 0.3007, 0.5978, 0.0701], ["Si", 0.4009, 0.2979, 0.07], ["Si", 0.4998, 0.0009, 0.07], ["Si", 0.6, 0.7006, 0.0701], ["Si", 0.7008, 0.3992, 0.0702], ["Si", 0.8005, 0.1002, 0.0703], ["Si", 0.9005, 0.8001, 0.0704], ["Si", 0.0004, 0.4986, 0.0703], ["C", 0.1505, 0.0487, 0.0342], ["C", 0.4508, 0.1492, 0.0332], ["C", 0.3513, 0.4481, 0.0331], ["C", 0.6505, 0.5511, 0.0336], ["C", 0.5501, 0.8501, 0.0331], ["C", 0.8512, 0.9482, 0.0338], ["C", 0.7512, 0.2499, 0.0339], ["C", 0.0505, 0.3498, 0.0335], ["C", 0.9509, 0.6494, 0.0332], ["C", 0.2509, 0.7472, 0.0335], ["Si", 0.0013, 0.0002, 0.9991], ["Si", 0.3017, 0.0987, 0.9975], ["Si", 0.2037, 0.3908, 0.998], ["Si", 0.5032, 0.493, 0.9978], ["Si", 0.3991, 0.8048, 0.9978], ["Si", 0.6982, 0.9072, 0.998], ["Si", 0.6001, 0.1991, 0.997], ["Si", 0.9003, 0.2977, 0.9984], ["Si", 0.8003, 0.5993, 0.9985], ["Si", 0.1016, 0.6982, 0.9985], ["N", 0.1549, 0.0483, 0.8917], ["N", 0.654, 0.035, 0.5232], ["N", 0.8946, 0.1464, 0.6886], ["N", 0.8492, 0.9564, 0.6008], ["Al", 0.6988, 0.8955, 0.7107], ["N", 0.2454, 0.247, 0.5306], ["Al", 0.7986, 0.1009, 0.4966], ["Al", 0.6974, 0.9102, 0.566], ["N", 0.2434, 0.2434, 0.9675], ["Al", 0.9005, 0.2976, 0.5695], ["Al", 0.7118, 0.3986, 0.6387], ["Al", 0.4018, 0.7868, 0.7106], ["Al", 0.2821, 0.0893, 0.8497], ["N", 0.4545, 0.1405, 0.4517], ["N", 0.3722, 0.454, 0.7491], ["N", 0.0616, 0.3476, 0.8923], ["N", 0.6539, 0.5525, 0.6008], ["N", 0.9517, 0.649, 0.8931], ["N", 0.3395, 0.9464, 0.9681], ["N", 0.8653, 0.4513, 0.8231], ["O", 0.151, 0.0221, 0.5958], ["N", 0.4521, 0.6465, 0.6713], ["N", 0.953, 0.1467, 0.9652], ["N", 0.0541, 0.3484, 0.7501], ["Al", 0.3073, 0.0611, 0.7162], ["N", 0.8452, 0.452, 0.527], ["N", 0.2509, 0.7521, 0.4551], ["Al", 0.3001, 0.6008, 0.9274], ["Al", 0.8923, 0.2973, 0.8548], ["Al", 0.6009, 0.7056, 0.495], ["Al", 0.4909, 0.9965, 0.6377], ["Al", 0.0924, 0.201, 0.7824], ["N", 0.0509, 0.8456, 0.8199], ["Al", 0.9241, 0.3251, 0.7101], ["Al", 0.8992, 0.7887, 0.7838], ["N", 0.9501, 0.6501, 0.4554], ["N", 0.6481, 0.5491, 0.4554], ["N", 0.6562, 0.0417, 0.814], ["Al", 0.3987, 0.8088, 0.5657], ["N", 0.65, 0.5473, 0.8934], ["N", 0.6602, 0.0539, 0.9682], ["Al", 0.1011, 0.6996, 0.5659], ["Al", 0.6064, 0.694, 0.7818], ["Al", 0.196, 0.8941, 0.6375], ["Al", 0.8995, 0.7996, 0.9265], ["N", 0.7502, 0.7496, 0.5276], ["Al", 0.4937, 0.5328, 0.5728], ["N", 0.1487, 0.046, 0.7467], ["N", 0.151, 0.051, 0.4551], ["N", 0.3539, 0.4501, 0.5998], ["N", 0.9518, 0.1437, 0.8191], ["Al", 0.9913, 0.9947, 0.7127], ["Al", 0.6952, 0.9034, 0.8539], ["Al", 0.303, 0.5936, 0.4941], ["N", 0.8572, 0.4597, 0.6726], ["N", 0.2511, 0.7489, 0.8919], ["Al", 0.1968, 0.8891, 0.7831], ["N", 0.4508, 0.648, 0.9644], ["Al", 0.2974, 0.5998, 0.639], ["Al", 0.8018, 0.6032, 0.5661], ["N", 0.0493, 0.8515, 0.527], ["N", 0.3495, 0.9481, 0.8175], ["N", 0.2534, 0.7496, 0.5987], ["N", 0.4521, 0.65, 0.5272], ["Al", 0.2004, 0.3929, 0.5657], ["Al", 0.0059, 0.5036, 0.6362], ["Al", 0.3704, 0.2924, 0.7728], ["Al", 0.4969, 0.5343, 0.8605], ["Al", 0.694, 0.3905, 0.9265], ["N", 0.3441, 0.9378, 0.6734], ["N", 0.85, 0.9477, 0.892], ["N", 0.1525, 0.5465, 0.9644], ["Al", 0.79, 0.0987, 0.9259], ["N", 0.5459, 0.8484, 0.7452], ["N", 0.1529, 0.5541, 0.5266], ["N", 0.5541, 0.8379, 0.8877], ["N", 0.1561, 0.5502, 0.8193], ["N", 0.7498, 0.2502, 0.4551], ["Al", 0.2085, 0.9, 0.9275], ["N", 0.4175, 0.1401, 0.6079], ["N", 0.5598, 0.3516, 0.9678], ["N", 0.0505, 0.8481, 0.9647], ["N", 0.2503, 0.7459, 0.7459], ["N", 0.7564, 0.2554, 0.6033], ["N", 0.4512, 0.1468, 0.7435], ["Al", 0.5078, 0.4989, 0.7111], ["Al", 0.9004, 0.805, 0.6376], ["Al", 0.6035, 0.7048, 0.6394], ["N", 0.5493, 0.849, 0.5996], ["N", 0.3487, 0.9523, 0.5275], ["N", 0.7505, 0.7506, 0.9651], ["Al", 0.7139, 0.4032, 0.4904], ["Al", 0.9958, 0.996, 0.8554], ["N", 0.5553, 0.3489, 0.6729], ["Al", 0.9964, 0.0015, 0.566], ["N", 0.9476, 0.6606, 0.5986], ["Al", 0.1005, 0.6955, 0.8556], ["N", 0.8527, 0.9506, 0.4546], ["N", 0.0508, 0.3506, 0.4556], ["Al", 0.8039, 0.0895, 0.7817], ["N", 0.2577, 0.2489, 0.8195], ["O", 0.3481, 0.4699, 0.8872], ["Al", 0.6002, 0.7085, 0.9263], ["N", 0.4506, 0.6518, 0.8176], ["Al", 0.0001, 0.4944, 0.784], ["N", 0.7866, 0.201, 0.728], ["N", 0.7538, 0.7535, 0.6721], ["Al", 0.1063, 0.2001, 0.9277], ["Al", 0.2931, 0.1063, 0.5666], ["Al", 0.6044, 0.1923, 0.7065], ["N", 0.7518, 0.7445, 0.8195], ["Al", 0.5083, 0.9961, 0.7833], ["N", 0.0455, 0.373, 0.5956], ["Al", 0.4339, 0.305, 0.63], ["N", 0.6512, 0.5682, 0.7406], ["N", 0.8506, 0.9325, 0.7473], ["N", 0.7654, 0.2533, 0.8958], ["Al", 0.4043, 0.8032, 0.8557], ["Al", 0.2001, 0.9016, 0.4952], ["N", 0.9555, 0.6463, 0.7465], ["N", 0.1444, 0.5714, 0.6681], ["Al", 0.899, 0.8021, 0.4954], ["N", 0.95, 0.1503, 0.5278], ["Al", 0.1056, 0.2017, 0.4972], ["Al", 0.8048, 0.6032, 0.7106], ["Al", 0.2011, 0.4018, 0.8547], ["Al", 0.3023, 0.5935, 0.7818], ["Al", 0.9991, 0.4948, 0.9258], ["Al", 0.0027, 0.4991, 0.4964], ["N", 0.8524, 0.4513, 0.9655], ["N", 0.3481, 0.4631, 0.452], ["N", 0.0471, 0.859, 0.6729], ["N", 0.5495, 0.8472, 0.4543], ["Al", 0.4959, 0.0167, 0.4964], ["Al", 0.7861, 0.1046, 0.6379], ["Al", 0.1004, 0.6942, 0.7098], ["Al", 0.8013, 0.5935, 0.8543], ["N", 0.6388, 0.0382, 0.6715]]}, "structure_after_r2scan": {"lattice_angstrom": [[8.708, 4.354, 0.0], [-4.354, 8.708, 0.0], [0.0, 0.0, 30.716]], "sites_fractional": [["Si", 0.0006, 0.0004, 0.4251], ["Si", 0.3038, 0.1023, 0.4259], ["Si", 0.2041, 0.4011, 0.426], ["Si", 0.4967, 0.4996, 0.4254], ["Si", 0.4002, 0.8004, 0.4245], ["Si", 0.6983, 0.9012, 0.4254], ["Si", 0.5957, 0.1993, 0.4262], ["Si", 0.8974, 0.3006, 0.4264], ["Si", 0.7976, 0.599, 0.4253], ["Si", 0.1, 0.6997, 0.4251], ["C", 0.2497, 0.2504, 0.3906], ["C", 0.3484, 0.95, 0.39], ["C", 0.4503, 0.6509, 0.3896], ["C", 0.5497, 0.3499, 0.3905], ["C", 0.6514, 0.0507, 0.3903], ["C", 0.7503, 0.7506, 0.3905], ["C", 0.8493, 0.4495, 0.3907], ["C", 0.9494, 0.151, 0.3909], ["C", 0.05, 0.8501, 0.3904], ["C", 0.1479, 0.5498, 0.3903], ["Si", 0.1003, 0.2006, 0.3549], ["Si", 0.2003, 0.8999, 0.3544], ["Si", 0.2997, 0.6, 0.3546], ["Si", 0.4, 0.3001, 0.3548], ["Si", 0.5, 0.0002, 0.3547], ["Si", 0.5998, 0.7004, 0.3545], ["Si", 0.6989, 0.3995, 0.3548], ["Si", 0.7999, 0.1, 0.3546], ["Si", 0.8998, 0.8001, 0.3545], ["Si", 0.9993, 0.4999, 0.3546], ["C", 0.15, 0.05, 0.3189], ["C", 0.45, 0.15, 0.3189], ["C", 0.35, 0.45, 0.3189], ["C", 0.65, 0.55, 0.3189], ["C", 0.55, 0.85, 0.3189], ["C", 0.85, 0.95, 0.3189], ["C", 0.75, 0.25, 0.3189], ["C", 0.05, 0.35, 0.3189], ["C", 0.95, 0.65, 0.3189], ["C", 0.25, 0.75, 0.3189], ["Si", 0.0, 0.0, 0.2835], ["Si", 0.3, 0.1, 0.2835], ["Si", 0.2, 0.4, 0.2835], ["Si", 0.5, 0.5, 0.2835], ["Si", 0.4, 0.8, 0.2835], ["Si", 0.7, 0.9, 0.2835], ["Si", 0.6, 0.2, 0.2835], ["Si", 0.9, 0.3, 0.2835], ["Si", 0.8, 0.6, 0.2835], ["Si", 0.1, 0.7, 0.2835], ["C", 0.25, 0.25, 0.2481], ["C", 0.35, 0.95, 0.2481], ["C", 0.45, 0.65, 0.2481], ["C", 0.55, 0.35, 0.2481], ["C", 0.65, 0.05, 0.2481], ["C", 0.75, 0.75, 0.2481], ["C", 0.85, 0.45, 0.2481], ["C", 0.95, 0.15, 0.2481], ["C", 0.05, 0.85, 0.2481], ["C", 0.15, 0.55, 0.2481], ["Si", 0.1, 0.2, 0.2126], ["Si", 0.2, 0.9, 0.2126], ["Si", 0.3, 0.6, 0.2126], ["Si", 0.4, 0.3, 0.2126], ["Si", 0.5, 1.0, 0.2126], ["Si", 0.6, 0.7, 0.2126], ["Si", 0.7, 0.4, 0.2126], ["Si", 0.8, 0.1, 0.2126], ["Si", 0.9, 0.8, 0.2126], ["Si", 1.0, 0.5, 0.2126], ["C", 0.15, 0.05, 0.1772], ["C", 0.45, 0.15, 0.1772], ["C", 0.35, 0.45, 0.1772], ["C", 0.65, 0.55, 0.1772], ["C", 0.55, 0.85, 0.1772], ["C", 0.85, 0.95, 0.1772], ["C", 0.75, 0.25, 0.1772], ["C", 0.05, 0.35, 0.1772], ["C", 0.95, 0.65, 0.1772], ["C", 0.25, 0.75, 0.1772], ["Si", 0.0, 0.0, 0.1418], ["Si", 0.3, 0.1, 0.1418], ["Si", 0.2, 0.4, 0.1418], ["Si", 0.5, 0.5, 0.1418], ["Si", 0.4, 0.8, 0.1418], ["Si", 0.7, 0.9, 0.1418], ["Si", 0.6, 0.2, 0.1418], ["Si", 0.9, 0.3, 0.1418], ["Si", 0.8, 0.6, 0.1418], ["Si", 0.1, 0.7, 0.1418], ["C", 0.25, 0.25, 0.1063], ["C", 0.35, 0.95, 0.1063], ["C", 0.45, 0.65, 0.1063], ["C", 0.55, 0.35, 0.1063], ["C", 0.65, 0.05, 0.1063], ["C", 0.75, 0.75, 0.1063], ["C", 0.85, 0.45, 0.1063], ["C", 0.95, 0.15, 0.1063], ["C", 0.05, 0.85, 0.1063], ["C", 0.15, 0.55, 0.1063], ["Si", 0.0998, 0.1994, 0.0707], ["Si", 0.1999, 0.8996, 0.0707], ["Si", 0.3003, 0.5984, 0.0705], ["Si", 0.4006, 0.2987, 0.0704], ["Si", 0.4997, 0.0008, 0.0703], ["Si", 0.5998, 0.7009, 0.0705], ["Si", 0.7006, 0.3999, 0.0705], ["Si", 0.8003, 0.1004, 0.0705], ["Si", 0.9004, 0.8003, 0.0708], ["Si", 0.0001, 0.4993, 0.0707], ["C", 0.1497, 0.049, 0.0358], ["C", 0.4505, 0.1498, 0.0348], ["C", 0.3507, 0.449, 0.0346], ["C", 0.6502, 0.552, 0.035], ["C", 0.5495, 0.8501, 0.0345], ["C", 0.8506, 0.9484, 0.035], ["C", 0.7512, 0.2506, 0.0352], ["C", 0.0498, 0.3507, 0.0348], ["C", 0.9507, 0.6502, 0.0345], ["C", 0.2503, 0.7475, 0.0348], ["Si", 0.0008, 0.0008, 0.0008], ["Si", 0.301, 0.0992, 0.9995], ["Si", 0.203, 0.3923, 0.9996], ["Si", 0.5023, 0.4945, 0.9995], ["Si", 0.3985, 0.8046, 0.9993], ["Si", 0.6975, 0.9067, 0.9995], ["Si", 0.5998, 0.2, 0.9988], ["Si", 0.8997, 0.2985, 0.9998], ["Si", 0.7999, 0.6003, 0.0001], ["Si", 0.1012, 0.6989, 0.9999], ["N", 0.1528, 0.0486, 0.8948], ["N", 0.6533, 0.0322, 0.5256], ["N", 0.89, 0.143, 0.6928], ["N", 0.8479, 0.9537, 0.6034], ["Al", 0.6961, 0.8942, 0.7119], ["N", 0.2415, 0.2422, 0.5331], ["Al", 0.7955, 0.1027, 0.4985], ["Al", 0.6963, 0.9059, 0.5677], ["N", 0.2417, 0.2436, 0.9707], ["Al", 0.9026, 0.2997, 0.5714], ["Al", 0.7135, 0.4014, 0.6403], ["Al", 0.4008, 0.7844, 0.712], ["Al", 0.2768, 0.0887, 0.8507], ["N", 0.4531, 0.1395, 0.4539], ["N", 0.3797, 0.4562, 0.7546], ["N", 0.0629, 0.3487, 0.8956], ["N", 0.6541, 0.5509, 0.6031], ["N", 0.9508, 0.6511, 0.8964], ["N", 0.3372, 0.9468, 0.9712], ["N", 0.8669, 0.4533, 0.8272], ["O", 0.1477, 0.0182, 0.5983], ["N", 0.4535, 0.644, 0.6744], ["N", 0.9529, 0.1474, 0.9682], ["N", 0.0499, 0.347, 0.7531], ["Al", 0.3029, 0.0598, 0.7162], ["N", 0.8491, 0.4482, 0.5294], ["N", 0.2493, 0.7523, 0.4568], ["Al", 0.3006, 0.5991, 0.9283], ["Al", 0.8904, 0.2968, 0.8564], ["Al", 0.6002, 0.7014, 0.4964], ["Al", 0.4894, 0.9928, 0.6392], ["Al", 0.0862, 0.1977, 0.7838], ["N", 0.0493, 0.8464, 0.823], ["Al", 0.9196, 0.3215, 0.7123], ["Al", 0.8975, 0.788, 0.7856], ["N", 0.9491, 0.6494, 0.4572], ["N", 0.6486, 0.5521, 0.4561], ["N", 0.6499, 0.045, 0.8178], ["Al", 0.3998, 0.8005, 0.567], ["N", 0.6466, 0.548, 0.8958], ["N", 0.6604, 0.055, 0.9712], ["Al", 0.1012, 0.6965, 0.5675], ["Al", 0.6055, 0.6965, 0.7831], ["Al", 0.1942, 0.8886, 0.639], ["Al", 0.8985, 0.8008, 0.9283], ["N", 0.7502, 0.747, 0.5298], ["Al", 0.5132, 0.4991, 0.5638], ["N", 0.1461, 0.0444, 0.7494], ["N", 0.1497, 0.0501, 0.457], ["N", 0.3626, 0.4499, 0.5991], ["N", 0.9473, 0.143, 0.8223], ["Al", 0.9881, 0.9907, 0.7145], ["Al", 0.6908, 0.9049, 0.8558], ["Al", 0.3031, 0.5935, 0.4962], ["N", 0.859, 0.4596, 0.6758], ["N", 0.25, 0.7492, 0.8952], ["Al", 0.1947, 0.8883, 0.7845], ["N", 0.4496, 0.6483, 0.9672], ["Al", 0.3037, 0.5942, 0.639], ["Al", 0.8027, 0.5977, 0.568], ["N", 0.048, 0.8497, 0.529], ["N", 0.3466, 0.9474, 0.8203], ["N", 0.2527, 0.7468, 0.6009], ["N", 0.4493, 0.6543, 0.5286], ["Al", 0.2035, 0.3912, 0.5677], ["Al", 0.0104, 0.5012, 0.6388], ["Al", 0.3612, 0.2909, 0.7732], ["Al", 0.4976, 0.5283, 0.8598], ["Al", 0.6925, 0.393, 0.9282], ["N", 0.3417, 0.9325, 0.6756], ["N", 0.8481, 0.949, 0.8954], ["N", 0.1522, 0.5472, 0.9671], ["Al", 0.7888, 0.0989, 0.9278], ["N", 0.5436, 0.849, 0.7481], ["N", 0.1521, 0.5518, 0.5283], ["N", 0.5507, 0.8441, 0.8921], ["N", 0.1554, 0.5512, 0.8223], ["N", 0.7467, 0.251, 0.4582], ["Al", 0.2083, 0.9007, 0.929], ["N", 0.4104, 0.1379, 0.6123], ["N", 0.5604, 0.353, 0.9708], ["N", 0.0494, 0.8494, 0.9677], ["N", 0.2496, 0.7454, 0.7488], ["N", 0.7605, 0.255, 0.6068], ["N", 0.4444, 0.1455, 0.7454], ["Al", 0.5115, 0.4993, 0.7136], ["Al", 0.8982, 0.8014, 0.6393], ["Al", 0.6021, 0.6984, 0.6397], ["N", 0.5481, 0.8472, 0.602], ["N", 0.3477, 0.951, 0.5301], ["N", 0.7494, 0.7508, 0.9679], ["Al", 0.6821, 0.3998, 0.5037], ["Al", 0.9921, 0.9953, 0.8571], ["N", 0.5554, 0.3493, 0.6754], ["Al", 0.9942, 0.9998, 0.5678], ["N", 0.9491, 0.6574, 0.6014], ["Al", 0.0997, 0.6963, 0.8573], ["N", 0.8517, 0.9497, 0.4565], ["N", 0.0495, 0.3496, 0.4575], ["Al", 0.7976, 0.0883, 0.7835], ["N", 0.253, 0.2486, 0.8219], ["O", 0.3494, 0.4681, 0.8893], ["Al", 0.5985, 0.7086, 0.9275], ["N", 0.4503, 0.6563, 0.8209], ["Al", 0.998, 0.4949, 0.7857], ["N", 0.7808, 0.1995, 0.7318], ["N", 0.7516, 0.7515, 0.6746], ["Al", 0.1065, 0.2007, 0.9294], ["Al", 0.2913, 0.1031, 0.5691], ["Al", 0.6006, 0.192, 0.7076], ["N", 0.7501, 0.7474, 0.8231], ["Al", 0.5046, 0.9983, 0.7845], ["N", 0.0508, 0.367, 0.5995], ["Al", 0.4395, 0.3063, 0.6299], ["N", 0.6549, 0.5645, 0.7454], ["N", 0.8473, 0.9315, 0.7506], ["N", 0.7671, 0.2555, 0.8996], ["Al", 0.4047, 0.8051, 0.8577], ["Al", 0.1998, 0.9011, 0.4972], ["N", 0.9562, 0.6467, 0.7494], ["N", 0.1524, 0.5657, 0.6709], ["Al", 0.8976, 0.8002, 0.4971], ["N", 0.9484, 0.1479, 0.53], ["Al", 0.1029, 0.2007, 0.4989], ["Al", 0.8035, 0.603, 0.7127], ["Al", 0.1995, 0.4011, 0.8557], ["Al", 0.3021, 0.596, 0.7841], ["Al", 0.998, 0.4956, 0.9271], ["Al", 1.0, 0.4966, 0.4982], ["N", 0.8521, 0.4528, 0.9683], ["N", 0.3467, 0.4631, 0.4535], ["N", 0.0456, 0.8547, 0.6757], ["N", 0.5483, 0.8479, 0.4561], ["Al", 0.4953, 0.0141, 0.4984], ["Al", 0.7856, 0.1029, 0.64], ["Al", 0.1018, 0.6906, 0.711], ["Al", 0.7999, 0.5961, 0.8561], ["N", 0.6358, 0.0373, 0.6739]]}, "definitions": "The barrier for holes is the channel's valence edge less the insulator's, and that for electrons is the insulator's conduction edge less the channel's. By our own rule, the glass's valence edge passes over one filled level for every 20 anions, which in oxides usually puts it 0.2 to 0.7 eV under the highest, and with nitrogen can put it further. Its conduction edge passes over up to as many empty levels that are spread over fewer than ten atoms.", "run_times": ["r²SCAN and HSE06 on the channel's crystal in our DFT code (8 atoms): 9 s on 16 vCPUs (AMD EPYC).", "melt, quench and vibrations of the glass with PET-MAD, 6 runs (142 atoms): 3,089 to 3,964 s each on 4 vCPUs (AMD EPYC).", "r²SCAN relaxation of the glass in our DFT code, 6 runs (142 atoms): 77 to 174 s each on 16 vCPUs (AMD EPYC, Intel Xeon).", "levels of the glass in our DFT code, once with HSE06 and twice with dielectric-dependent PBE0, 6 runs (142 atoms): 147 to 551 s each on 16 vCPUs (AMD EPYC, Intel Xeon).", "melt and quench of the insulator on the channel with PET-MAD, 10 runs (268 atoms): 891 to 1,949 s each on 16 vCPUs (AMD EPYC, Intel Xeon).", "r²SCAN relaxation of the stack in our DFT code, 10 runs (268 atoms): 69 to 208 s each on 16 vCPUs (AMD EPYC, Intel Xeon)."]}